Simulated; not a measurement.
{"formula": "Ba3ZrS5", "space_group": "I4/mcm", "property": "surface energy and band edges", "of": {"face": "(1 1 0)", "terminations": ["Ba2S2, with BaS2 at 1.10 Å beneath it as cut", "BaS2, with Ba2Zr2S4 at 1.88 Å beneath it as cut"]}, "method": {"name": "r²SCAN+rVV10 on a slab, with HSE06 for the band edges that are marked so", "program": "dft", "known_error": "In our tests on ten faces, ionisation energies were on average 0.4 eV off in HSE06 and 0.8 in r²SCAN, and up to 1.1 and 1.7 too low (MgO), and seven faces' affinities 0.3 and 0.4 eV off on average, and up to 0.9 and 1.2; the surface energy is untested."}, "notes": ["The band edges are the crystal's own, and leave out the face's states in the gap, which either side may hold.", "The cut breaks 18.6 Ba–S (3.06 to 3.50 Å) bonds per nm², for the two new faces together.", "The slab's two sides differ, so its energy and stress are their means, and any pair of numbers is in the order of the terminations.", "The slab is bare and stoichiometric. A learned potential (PET-OMat) chose its cut and starting positions, from which r²SCAN+rVV10 relaxed it, with its middle held. A reconstruction may have been missed.", "The remaining notes are on the crystal's structure and ground state.", "The gap in r²SCAN+rVV10 is typically 20 to 30% too narrow, by our tests."], "values": {"mean_surface_energy_J_per_m2": 0.75, "ionisation_energy_eV": [4.63, 4.57], "electron_affinity_eV": [2.82, 2.76], "ionisation_energy_hse06_eV": [4.93, 4.87], "electron_affinity_hse06_eV": [2.59, 2.53], "filled_surface_states_above_valence_top_eV": 0.35, "empty_surface_states_below_conduction_bottom_eV": 0.16, "mean_tensile_surface_stress_averaged_over_directions_N_per_m": 0.5, "outer_atoms_move_out_from_slab_middle_A": [{"S": -0.09, "Ba": -0.36}, {"S": -0.07, "Ba": -0.13}]}, "structure": {"cell": {"a": 8.423, "c": 14.475}, "sites": [["Ba", "4a", 0, 0, 0.25], ["Ba", "8h", 0.1601, 0.6601, 0], ["Zr", "4b", 0, 0.5, 0.25], ["S", "4c", 0, 0, 0], ["S", "16l", 0.1567, 0.6567, 0.3514]], "relaxed_in": "r²SCAN+rVV10", "starting_structure": "a calculated one from the Alexandria database", "slab": {"atoms": 54, "thickness_A": 17.9, "surface_cell": {"a": 9.37, "b": 9.37, "gamma": 101.1}}}, "ground_state": {"method": "r²SCAN+rVV10", "program": "dft", "energy_above_hull_meV_per_atom": 63, "magnetic_order": "none"}, "notes_on_the_results": {"notes": ["Another cut of this face gives 0.73 J/m²."]}, "run_times": {"this_property": ["The learned potential PET-OMat, first guess at the structure, which DFT may not use (18 atoms): 14 s on 4 vCPUs (AMD EPYC).", "The learned potential PET-OMat, screening and relaxations of candidate slabs, 3 runs (at most 128 atoms): from 2.4 min (1 face) to 6.8 min (12 faces) on 16 vCPUs, summing to 12 min.", "r²SCAN+rVV10 relaxation in a fixed cell, 10 runs (cell with vacuum): from 17 s (36 atoms, 4 k-points, 5 steps) to 1.9 min (54 atoms, 4 k-points, 6 steps) on 16 vCPUs, summing to 8.6 min.", "r²SCAN+rVV10 single point, 15 runs: from 10 s (36 atoms, 24 k-points) to 75 s (108 atoms, 6 k-points, cell with vacuum) on 16 vCPUs, summing to 8.2 min.", "r²SCAN+rVV10 single point, 3 runs: from 42 s (18 atoms, 36 k-points) to 98 s (36 atoms, 4 k-points, cell with vacuum) on 4 vCPUs (Intel Xeon), summing to 3.0 min.", "r²SCAN+rVV10 single point with band energies, 5 runs (cell with vacuum): from 38 s (54 atoms, 9 k-points, bands at 10 k-points) to 3.7 min (108 atoms, 6 k-points, bands at 14 k-points) on 16 vCPUs, summing to 10 min.", "r²SCAN+rVV10 single point with band energies (18 atoms, 16 k-points, bands at 1 k-point): 26 s on 4 vCPUs (Intel Xeon).", "HSE06 single point with band energies (18 atoms, 16 k-points, bands at 2 k-points): 21 s on 16 vCPUs (Intel Xeon).", "HSE06 single point, 3 runs (4 k-points, cell with vacuum): from 31 s (36 atoms) to 1.9 min (54 atoms) on 16 vCPUs, summing to 4.0 min.", "Together these used 12 vCPU-hours.", "These runs were for 5 cuts of its faces together."]}}